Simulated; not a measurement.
{"formula": "Fe3NiRh12", "space_group": "P4/mmm", "property": "relaxed structure and formation energy", "method": {"name": "r²SCAN", "program": "dft", "known_error": "On magnetic metals in our tests, it missed measured formation enthalpies by 0.08 eV per atom and volumes by 2% on average. Its competing phases and elements may have used any of our builds. Put on one zero, their energies agreed within 0.13 meV per atom in nine of ten, but about one magnetic run in fifty ended in another state."}, "notes": ["A learned potential took the relaxation's first steps, and DFT finished it. No distortion of lower symmetry was looked for, except any that an order of spins or orbitals brings, so the crystal may be unstable against one.", "The hull is built from a list of measured and predicted phases of these elements, in the same method. Most of those were relaxed by a learned potential and then loosely by DFT, which in a few left the potential's cell as it was.", "In our tests the cohesive energies of 22 transition metals missed by 0.4 eV per atom on average, and a compound carries its elements' errors in proportion.", "The states at the Fermi level are averaged over about 0.1 eV.", "A label such as Fe1 counts that element's sites, in the structure's order.", "The formation energy is relative to ferromagnetic bcc Fe, ferromagnetic fcc Ni and fcc Rh.", "Our list of phases has no other structure of this formula, so none was compared.", "r²SCAN puts the magnetic metals Cr, Fe and Co too low in energy beside many of their compounds, so one that has been made can seem unstable, most of all where that element is among its competing phases. In our tests, the formation energies of CoSb, Co₂P, Zr₂Co, HfCo₂, FeGe, FeSi and Cr₃Si lay about 0.1 to 0.2 eV per atom above measured ones, but those of Pt's alloys with Cr or Fe (CrPt₃, FePt, FePt₃ and Fe₃Pt) lay about as far below.", "r²SCAN can give a metal moments that are too large, or that the real one lacks, and can choose the wrong order."], "caution": "Some of these results are doubtful; see the notes after them.", "structure": {"cell": {"a": 3.773, "c": 15.048}, "sites": [["Fe", "1a", 0, 0, 0], ["Fe", "2g", 0, 0, 0.2505], ["Ni", "1b", 0, 0, 0.5], ["Rh", "1c", 0.5, 0.5, 0], ["Rh", "1d", 0.5, 0.5, 0.5], ["Rh", "2h", 0.5, 0.5, 0.2505], ["Rh", "4i", 0, 0.5, 0.1254], ["Rh", "4i", 0, 0.5, 0.3766]], "relaxed_in": "r²SCAN", "before_relaxation": {"source": "a calculated one from the Alexandria database", "space_group": "P4/mmm", "cell": {"a": 3.808, "c": 15.162}, "sites": [["Fe", "1a", 0, 0, 0], ["Fe", "2g", 0, 0, 0.2511], ["Ni", "1b", 0, 0, 0.5], ["Rh", "1c", 0.5, 0.5, 0], ["Rh", "1d", 0.5, 0.5, 0.5], ["Rh", "2h", 0.5, 0.5, 0.2502], ["Rh", "4i", 0, 0.5, 0.1254], ["Rh", "4i", 0, 0.5, 0.3755]]}}, "values": {"formation_energy_eV_per_atom": -0.067, "energy_above_hull_meV_per_atom": 27, "cohesive_energy_eV_per_atom": 5.31, "band_gap_eV": 0.0, "states_at_fermi_level_per_eV_per_atom": 0.92, "unenhanced_sommerfeld_coefficient_mJ_per_K2_per_mol_of_atoms": 2.16, "density_g_per_cm3": 11.33, "volume_Å3_per_atom": 13.39, "magnetic_order": "ferrimagnetic", "kind_of_order_is_decided_in_this_method": false, "net_moment_μB_per_formula_unit": 6.89, "dimensions_of_bonding": 3, "is_polar": false, "nearest_neighbours_Å": {"Ni–Rh": 2.65, "Rh–Rh": 2.65, "Fe–Rh": 2.66}, "neighbours": {"Fe1 and Fe2": "12 Rh at 2.66 to 2.68 Å [cuboctahedron]", "Ni": "12 Rh (8 at 2.65 and 4 at 2.67 Å) [cuboctahedron]", "Rh1, Rh3 and Rh4": "4 Fe at 2.66 to 2.67 Å and 8 Rh at 2.67 to 2.68 Å [cuboctahedron]", "Rh2": "8 Rh at 2.65 Å and 4 Ni at 2.67 Å [cuboctahedron]", "Rh5": "2 Ni at 2.65 Å, 8 Rh (2 at 2.65, 4 at 2.67 and 2 at 2.68 Å) and 2 Fe at 2.68 Å [cuboctahedron]"}, "shortest_distances_of_other_pairs_Å": {"Fe–Ni": 3.76, "Fe–Fe": 3.77, "Ni–Ni": 3.77}, "lowest_mixture_of_other_formulas": [{"formula": "FeRh7", "space_group": "Fm-3m", "share_of_atoms": 0.778, "formation_energy_eV_per_atom": -0.065, "structure_is_from": "Alexandria"}, {"formula": "FeRh", "space_group": "Pm-3m", "share_of_atoms": 0.139, "formation_energy_eV_per_atom": -0.235, "structure_is_from": "the Materials Project"}, {"formula": "FeNi3", "space_group": "Pm-3m", "share_of_atoms": 0.083, "formation_energy_eV_per_atom": -0.13, "structure_is_from": "the Materials Project"}], "energy_above_that_mixture_meV_per_atom": 27}, "notes_on_the_results": {"notes": ["The magnetic order is undecided, since the lowest states are too close to rank with confidence."]}, "run_times": {"relaxation_and_ground_state": ["The learned potential PET-OMat, first guess at the structure, which DFT may not use (16 atoms): 15 s on 4 vCPUs (AMD EPYC).", "r²SCAN single point, 2 runs (16 atoms): 26 s (50 k-points, spin-polarised) and 28 s (256 k-points, light settings) on 4 vCPUs (Intel Xeon).", "r²SCAN single point, 18 runs (spin-polarised): from 8 s (16 atoms, 256 k-points, light settings) to 3.2 min (32 atoms, 128 k-points, light settings) on 16 vCPUs, summing to 20 min.", "r²SCAN relaxation, 3 runs (16 atoms, spin-polarised): from 30 s (196 k-points, 5 steps) to 53 s (972 k-points, 4 steps) on 16 vCPUs (Intel Xeon), summing to 2.1 min.", "r²SCAN single point with band energies (16 atoms, 972 k-points, bands at 123 k-points, spin-polarised): 98 s on 16 vCPUs (Intel Xeon).", "Together these used 6.3 vCPU-hours."]}}